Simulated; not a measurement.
{"formula": "Nd3Ga3Ge2O10S3", "space_group": "P-62c", "property": "relaxed structure and ground state", "method": {"name": "r²SCAN0", "program": "our DFT code", "in_general": "The crystal is relaxed with density functional theory in our DFT code, a plane-wave PAW code, using r²SCAN0, a hybrid of r²SCAN with a quarter of exact exchange, with spin. DFT starts from a learned potential's guess (PET-MAD or PET-OMat) where that lies near the starting structure, and from the starting structure too where the guess goes far. A few collinear magnetic orders are tried wherever a moment survives, and the relaxation keeps the starting symmetry unless such an order lowers it. All this is at 0 K, for perfectly ordered crystals, without zero-point energy, spin–orbit coupling, a Hubbard U or long-range dispersion forces. Here r²SCAN relaxes each crystal first and searches its magnetic orders. r²SCAN0 then relaxes it again on a coarser k-mesh, and its energy is corrected to the usual mesh by the change that r²SCAN shows between the two. In HSE06, where we tested it, that leaves an error of about 2 meV per atom in an insulator, and up to 20 in a metal. Where both functionals give a crystal no moments and a gap of over 0.15 eV, and r²SCAN shows that the coarser mesh displaces its structure, that is corrected in the same way.", "caveats": ["Holding 4f in the core can leave false steps in formation energy against La and Lu, which keep it in the valence. We haven't measured them in r²SCAN0. A frozen 4f shell overstates the lanthanides' contraction. In our r²SCAN tests against measured cells, insulators' volumes were typically 2% too large with Pr or Nd and 1 to 2% too small with Dy to Tm, against 0.5% too large with Y, La or Lu.", "The starting structure is from Yan et al., Dalton Transactions, 2025, doi:10.1039/d5dt01100k, with one misprinted coordinate corrected.", "Our PAW files hold the 4f electrons of Nd in the core, as those of a trivalent ion, so its 4f moments and levels are left out unless a method treats that shell by name."]}, "notes": ["Nd is calculated as trivalent, with its 4f electrons held in the core, so their moment and levels are left out. Its PAW file is pslibrary's, regenerated by Quantum ESPRESSO 7.5's atomic code with an added f projector that was set by agreement with VASP.", "Holding 4f in the core can leave false steps in formation energy against La and Lu, which keep it in the valence. We haven't measured them in r²SCAN0. A frozen 4f shell overstates the lanthanides' contraction. In our r²SCAN tests against measured cells, insulators' volumes were typically 2% too large with Pr or Nd and 1 to 2% too small with Dy to Tm, against 0.5% too large with Y, La or Lu."], "values": {"volume_Å3_per_atom": 15.15, "density_g_per_cm3": 5.44, "formation_energy_eV_per_atom": -2.432, "band_gap_eV": 5.76, "magnetic_order_without_4f_moments": "none"}, "structure": {"cell": {"a": 10.008, "c": 7.337}, "sites": [["Nd", "6h", 0.0288, 0.3847, 0.25], ["Ga", "6g", 0.8096, 0, 0], ["Ge", "4f", "1/3", "2/3", 0.0082], ["O", "2c", "1/3", "2/3", 0.25], ["O", "6g", 0.1769, 0, 0], ["O", "12i", 0.1597, 0.5039, 0.5359], ["S", "6h", 0.0197, 0.6917, 0.25]], "relaxed_in": "r²SCAN0", "starting_structure": "a measured one, from a paper's table", "before_relaxation": {"space_group": "P-62c", "cell": {"a": 10.068, "c": 7.38}, "sites": [["Nd", "6h", 0.0252, 0.3821, 0.25], ["Ga", "6g", 0.8088, 0, 0], ["Ge", "4f", "1/3", "2/3", 0.0101], ["O", "2c", "1/3", "2/3", 0.25], ["O", "6g", 0.1778, 0, 0], ["O", "12i", 0.1594, 0.5029, 0.5357], ["S", "6h", 0.0183, 0.6896, 0.25]]}}, "notes_on_the_results": {"notes": ["Relaxed Nd₃Ga₃Ge₂O₁₀S₃: space group P-62c, 42 atoms in the primitive cell, 15.15 Å³ per atom, 5.44 g/cm³", "Neighbours: Nd has 7 O at 2.33 to 2.94 Å and 2 S at 3.12 Å [1 more S at 3.83 Å]. Ga has 2 O at 1.84 Å (113° apart) and 2 S at 2.24 Å [GaO₂S₂ tetrahedron, angles 105 to 113°]. Ge has 4 O (3 at 1.72 and 1 at 1.77 Å) [GeO₄, with angles of 101 and 117°]. O1 has 2 Ge at 1.77 Å (180° apart) and 3 Nd at 2.94 Å. O2 has 2 Ga at 1.84 Å (127° apart) and 2 Nd at 2.68 Å. O3 has 1 Ge at 1.72 Å and 2 Nd at 2.33 and 2.44 Å. S has 2 Ga at 2.24 Å (110° apart) and 2 Nd at 3.12 Å. The shortest Ga–Ga distance is 3.30 Å, Nd–Ge 3.43 Å, Ge–Ge 3.55 Å, Nd–Ga 3.59 Å and Nd–Nd 3.70 Å.", "Formation energy: −2.432 eV per atom, from double hcp Nd (space group P6_3/mmc), α-Ga (space group Cmce), Ge (space group Fd-3m), O₂ molecules and orthorhombic S₈ (space group Fddd).", "Magnetism: no moments. Nd's 4f moment is left out, since its 4f electrons are held in the core.", "r²SCAN had relaxed the crystal to 15.35 Å³ per atom.", "Band gap (r²SCAN0): 5.76 eV. Whether it is direct is left open, since the calculated cell is nearly 2 copies of a smaller one, whose bands it folds together. On this structure r²SCAN's gap is 3.88 eV."]}, "run_times": {"this_calculation": ["The learned potential PET-OMat, first guess at the structure, which DFT may not use (42 atoms): 10 s on 4 vCPUs (Intel Xeon).", "Our DFT code, r²SCAN single point, 3 runs (42 atoms): from 15 s (80 k-points) to 22 s (36 k-points, spin-polarised) on 16 vCPUs (AMD EPYC), summing to 54 s.", "Our DFT code, r²SCAN single point (42 atoms, 12 k-points): 15 s on 4 vCPUs (AMD EPYC).", "Our DFT code, r²SCAN relaxation (42 atoms, 36 k-points, 5 steps): 21 s on 16 vCPUs (AMD EPYC).", "Our DFT code, r²SCAN0 relaxation (42 atoms, 12 k-points, 7 steps): 15 min on 16 vCPUs (AMD EPYC).", "Our DFT code, r²SCAN single point with band energies, 3 runs (42 atoms, 3×3×3 k-mesh): from 14 s (bands at 12 k-points) to 22 s (bands at 24 k-points) on 16 vCPUs (AMD EPYC), summing to 55 s.", "Our DFT code, r²SCAN0 single point with band energies (42 atoms, 12 k-points, bands at 1 k-point): 2.2 min on 16 vCPUs (AMD EPYC).", "Together these used 5.2 vCPU-hours."]}}